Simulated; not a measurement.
{"formula": "SrSn(PO4)2", "space_group": "C2/c", "property": "electronic permittivity and Born charges", "method": {"name": "HSE06 perturbation theory, with the ions held, on the structure from r²SCAN", "program": "dft", "known_error": "In our tests of HSE06 on 19 crystals without moments, the electronic permittivity was typically 2% from the measured one, and at worst 35% too low."}, "notes": ["The indices and the reflectance, at normal incidence, hold well below the gap and above the vibrations, and the polarisability is by Clausius and Mossotti's relation. A single permittivity is a mean over directions, and the single index and the reflectance follow from the mean electronic permittivity. The principal indices are listed lowest first, and the birefringence is their spread.", "Tensors have x along a and y in the plane of a and b, and a Born tensor is that of the atom at its site's listed position, with a row for each direction of the field. An element's sites are numbered in the structure's order.", "The structure's stability wasn't tested in HSE06.", "The values leave out spin–orbit coupling.", "The remaining notes are on the crystal's structure and ground state.", "The gap in r²SCAN is typically 20 to 30% too narrow, by our tests."], "structure": {"cell": {"a": 16.746, "b": 5.24, "c": 8.133, "beta": 115.98}, "sites": [["Sr", "4e", 0, 0.6796, 0.25], ["Sn", "4c", 0.25, 0.25, 0], ["P", "8f", 0.1416, 0.2383, 0.258], ["O", "8f", 0.0513, 0.2801, 0.1012], ["O", "8f", 0.1416, 0.0197, 0.8544], ["O", "8f", 0.1584, 0.459, 0.3983], ["O", "8f", 0.2209, 0.2297, 0.2127]], "relaxed_in": "r²SCAN", "starting_structure": "a measured one from the Crystallography Open Database"}, "values": {"electronic_permittivity": 2.68, "refractive_index": 1.64, "principal_refractive_indices": [1.628, 1.644, 1.645], "birefringence": 0.017, "reflectance_below_the_gap": 0.059, "electronic_polarisability_Å3_per_formula_unit": 13.8, "electronic_permittivity_tensor": [[2.66, 0, 0.02], [0, 2.7, 0], [0.02, 0, 2.69]], "born_charges_e": [{"site": "Sr", "mean": 2.57, "tensor": [[2.8, 0, 0.34], [0, 2.34, 0], [0.11, 0, 2.56]]}, {"site": "Sn", "mean": 4.25, "tensor": [[3.92, -0.02, -0.67], [0.01, 4.47, 0.16], [0.22, -0.17, 4.35]]}, {"site": "P", "mean": 3.58, "tensor": [[3.43, -0.12, 0.32], [-0.05, 3.91, 0.05], [-0.55, -0.14, 3.4]]}, {"site": "O1", "mean": -1.63, "tensor": [[-1.61, 0.24, -0.48], [0.19, -1.3, 0.08], [-0.3, 0.13, -2.0]]}, {"site": "O2", "mean": -1.83, "tensor": [[-1.4, 0.1, -0.14], [0.1, -2.54, -0.76], [-0.12, -0.77, -1.55]]}, {"site": "O3", "mean": -1.82, "tensor": [[-1.37, 0, -0.16], [-0.02, -2.34, -0.87], [-0.14, -0.83, -1.74]]}, {"site": "O4", "mean": -1.71, "tensor": [[-2.41, 0.03, 0.63], [0.03, -1.14, 0], [0.95, 0.04, -1.58]]}]}, "ground_state": {"method": "r²SCAN", "program": "dft", "energy_above_hull_meV_per_atom": 0, "magnetic_order": "none"}, "run_times": {"this_property": ["HSE06 single point (24 atoms, 9 k-points): 8 s on 16 vCPUs (AMD EPYC).", "HSE06 DFPT permittivity and Born charges with their ground state (24 atoms, 9 k-points): 4.5 min on 16 vCPUs (AMD EPYC).", "Together these used 74 vCPU-minutes."]}}